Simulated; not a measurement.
{"formula": "NpOAt", "space_group": "P4/nmm", "property": "band gap", "method": {"name": "HSE06, without phonons or spin–orbit coupling", "program": "dft", "known_error": "We have no test on such magnets, and in our tests on four magnetic dioxides of actinides HSE06 missed the measured gap by 0.3 eV on average."}, "notes": ["Whether the gap is direct is judged in the zone of the magnetic cell, which is twice as large as the crystal's primitive cell and folds its bands.", "Spin–orbit coupling, which is left out, splits a partly filled f shell, and may change this gap markedly.", "The remaining notes are on the crystal's structure and ground state.", "Nearly all the compounds of At from which the hull is built are copies of like elements' compounds, so a missing competing phase is likelier than usual.", "Spin–orbit coupling, left out unless a result names it, is strong in At. In our r²SCAN tests it raised four astatides' formation energies by 0.2 eV per At atom, lowered KAtF₄'s by as much, and narrowed the astatides' gaps by up to 0.9 eV.", "A partly filled 5f shell has several states in r²SCAN, and a calculation can end in one that is up to 0.1 eV per atom above the lowest, with another gap and another ranking of the magnetic orders.", "The ground state's moments on neptunium are the spins alone, without the orbital moments that spin–orbit coupling brings. The real moments on neptunium, and their order, may be quite different, or they may vanish.", "r²SCAN puts the filled 5f levels of neptunium too high and the empty ones too low, so the real gap may be much wider than r²SCAN's.", "r²SCAN+rVV10 can choose the wrong magnetic order, or give one to a crystal that really has none."], "caution": "The crystal's structure or ground state is in some doubt; see the notes after the results.", "values": {"band_gap_eV": 2.7, "gap_type": "indirect", "least_direct_gap_eV": 2.81, "band_gap_with_spin_orbit_eV": null}, "structure": {"origin_choice": 2, "cell": {"a": 4.12, "c": 9.238}, "sites": [["Np", "2c", 0.25, 0.25, 0.1194], ["O", "2a", 0.75, 0.25, 0], ["At", "2c", 0.25, 0.25, 0.6729]], "relaxed_in": "r²SCAN+rVV10", "starting_structure": "a guess, made by putting other elements into another crystal's structure, with its cell estimated from like compounds, by learned potentials and a fit to DFT's volumes"}, "ground_state": {"method": "r²SCAN+rVV10", "program": "dft", "energy_above_hull_meV_per_atom": 0, "band_gap_eV": 1.34, "band_gap_with_spin_orbit_eV": 1.22, "magnetic_order": "antiferromagnetic", "kind_of_order_is_decided_in_this_method": false}, "notes_on_the_results": {"notes": ["HSE06 with spin–orbit coupling isn't set up here for magnets. The change that the coupling makes in r²SCAN+rVV10 would leave a gap of 2.58 eV, but what it does to this partly filled shell there needn't hold in HSE06.", "The remaining notes are on the crystal's structure and ground state.", "The magnetic order is undecided, since the states that were compared may fill their orbitals differently.", "Relaxing the crystal in its magnetic order failed or led to another order, so its structure is not its own minimum.", "An earlier run with moments ended about 12 meV per atom below the ground state that is given, in a state of the electrons that the final runs didn't find again. So the crystal's energy is probably too high by about that, and the differences between its magnetic orders are in doubt."]}, "run_times": {"this_property": ["HSE06 single point with band energies, 2 runs (12 atoms, 45 k-points, bands at 11 k-points, spin-polarised): 56 to 89 min each on 16 vCPUs (Intel Xeon).", "PBEsol+U single point, with its SCF unconverged (12 atoms, 8 k-points, spin-polarised): 57 s on 4 vCPUs (Intel Xeon).", "PBEsol+U single point, 2 runs (12 atoms, 8 k-points, spin-polarised): 14 s to 2.9 min each on 4 vCPUs (Intel Xeon).", "PBEsol+U search for the lowest filling of the orbitals (12 atoms, 8 k-points, spin-polarised, light settings): 8.2 min on 4 vCPUs (Intel Xeon).", "Together these used 39 vCPU-hours."]}}